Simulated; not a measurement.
{"step": "cyclo[CH(SiH)CHCHCHCH]* → (Cp)* + SiH*", "abbreviations": {"Cp": "cyclopentadienyl, C5H5"}, "face": "C54-TiSi₂(111)", "about": "Part of a network of reactions for the thermal atomic layer deposition of TiSi2 on itself. The slab was cut from the crystal at rev-vdW-DF2's lattice (a = 4.805, b = 8.267, c = 8.541 Å), and is 6.9 Å thick, with its lowest 42% of atoms held and Si outermost. In rev-vdW-DF2 it had the lowest surface energy of 26 endings of 9 low-index faces that aren't polar, each in its smallest cell, at chemical potentials midway between those of the film's equilibria with its two neighbouring solids. In rev-vdW-DF2's tests of this slab with Cl, CO and an adatom, a finer k-mesh than the energies' moved an energy of adsorption by up to 0.01 eV (1.1%), a wider cell (where the site was the same) by 0.006 eV (0.5%), and more held layers by 0.04 eV (3.5%), where the percentages are of those energies' mean size. The film is taken to be this form of the crystal, though it may grow in another, or be amorphous.", "method": "Plane-wave PAW DFT in our DFT code. rev-vdW-DF2 made the structures and vibrations, from starts that learned potentials proposed, and r²SCAN+rVV10, optB88-vdW and RPBE are single points on those structures. optB88-vdW is close kin to rev-vdW-DF2, so their agreement shows little, and RPBE has no dispersion, so it binds large fragments too weakly. A star marks what is adsorbed. Each fragment is alone in its cell on a clean face, where a film that grows is crowded and rough. Energies are electronic, with no zero-point energy unless they say so. The slab is Ti24Si48, with its lowest 30 atoms held, in a cell of 1.36 nm² by 25 Å, with a dipole correction. Its k-mesh is 2×2 shifted for structures and 3×3 for energies, which are extrapolated from a Gaussian smearing of 0.2 eV. Each energy had a search for lower electronic states. rev-vdW-DF2's also tested for a magnet, and the other methods have spin only where it found one. Wavenumbers are with the slab held still, so by the reduced mass the stretch of a bond to one of its atoms is too low, by up to about half where that atom is much the lighter. Reactants and products are each at their lowest found, and apart, from runs that aren't among those timed here. Atoms count as bonded within 1.22 times the sum of their covalent radii plus 0.1 Å, and hollows of different stacking aren't told apart.", "search": "The learned potential PET-MAD began 18 scans and 40 guesses with the bonds half made, and refined the lowest, which it also tried at 24 other places. Another learned potential climbed from 32 copies of the lowest tops. DFT tried 4 of the lowest paths, and a lower one may exist. Moves between sites and conformers are taken to be faster than the step. One calculator jumped between all these structures, which is the likely cause of any warning on its trajectory's energy.", "known_errors": ["Against 15 barriers of small molecules on Ru, Rh, Ir and NiAl, derived from measurements (three are those of functionals that match molecular beams, one of them RPBE), the mean absolute error was 0.41 eV (46% of the mean size) in rev-vdW-DF2, 0.50 (55%) in r²SCAN+rVV10, 0.35 (39%) in optB88-vdW and 0.16 (18%) in RPBE. On average rev-vdW-DF2 put the 7 from the gas 0.56 eV (77%) too low, the 5 splittings on the surface 0.29 eV (31%) too low and the 3 recombinations 0.28 eV (22%) too high. In rev-vdW-DF2, 29 differences between them of over 0.2 eV (0.87 on average) were 58% off, and 86% had the right sign. So rev-vdW-DF2 missed our pass mark (0.2 eV and 25%, with differences under 50% off and 85% right in sign). RPBE met it. Trends between faces are barely tested. No measured case had a halogen, a precursor or a large ligand, or was on Mo or a silicide.", "A random 162 steps were searched again on PET-MAD alone, about three times as hard and from another seed. In rev-vdW-DF2 its top was over 0.1 eV lower (about 14% of a typical barrier) in 24, and that much higher in 11. Only 10 of the lower ones were converged saddles that lead to the products, and those were at most 0.5 eV lower.", "As a test of the program alone, VASP made r²SCAN+rVV10 single points on the same structures for 1099 steps of smaller fragments without spin. Its barriers differed from our DFT code's by a mean 0.004 eV (0.6% of their mean size), and by at most 0.03."], "outcome": "The top is a saddle that was converged on DFT's forces, with a negative curvature along its mode. DFT relaxations from its two sides gave the structures before and after it. Those could stop at 0.05 eV/Å, so either may be a shelf and no true minimum.", "top_above_the_reactants_eV": {"rev-vdW-DF2": 0.54, "r²SCAN+rVV10": 0.64, "optB88-vdW": 0.62, "RPBE": 0.67, "range": "0.13 eV, 21% of their mean size (0.10 eV without RPBE)"}, "reaction_energy_eV": {"rev-vdW-DF2": -0.13, "r²SCAN+rVV10": -0.06, "optB88-vdW": -0.12, "RPBE": 0.07, "range": "0.20 eV, of values near zero (0.07 eV without RPBE)", "signs": "differ, but only by RPBE's"}, "rates": {"about": "By transition-state theory, at kT/h over the highest in free energy of the top and the two sides, with no tunnelling, diffusion or count of equivalent paths. Where two fragments meet, a constant is per site, and is to be multiplied by both coverages. The adsorbate's atoms vibrate harmonically on a rigid slab, with imaginary modes and those under 50 cm⁻¹ raised to that, which understates the entropy of what is loosely bound.", "°C": [200, 300, 400], "forward": {"rev-vdW-DF2_zero_point_change_to_the_top_eV": -0.03, "rev-vdW-DF2_prefactor_over_the_top_at_300_°C_per_s": "2.6e+12", "log10_rate_constant_per_s": {"rev-vdW-DF2": [6.9, 7.9, 8.6], "r²SCAN+rVV10": [5.8, 7.0, 7.8], "optB88-vdW": [6.1, 7.2, 8.0], "RPBE": [5.5, 6.7, 7.6], "range": [1.4, 1.2, 1.0], "range_without_RPBE": [1.1, 0.9, 0.8]}}, "backward": {"rev-vdW-DF2_zero_point_change_to_the_top_eV": -0.05, "rev-vdW-DF2_prefactor_over_the_top_at_300_°C_per_s": "2.1e+13", "log10_rate_constant_per_s": {"rev-vdW-DF2": [6.8, 8.0, 8.8], "r²SCAN+rVV10": [6.3, 7.6, 8.5], "optB88-vdW": [6.0, 7.3, 8.3], "RPBE": [7.4, 8.4, 9.2], "range": [1.4, 1.1, 0.9], "range_without_RPBE": [0.8, 0.7, 0.5]}}}, "in_rev-vdW-DF2": {"apart": {"cyclo[CH(SiH)CHCHCHCH]*": "Si to 2 Si and 1 Ti", "(Cp)*": "C to 1 Ti (×5)", "SiH*": "Si to 3 Si and 2 Ti"}, "along_the_path": {"before": {"eV_against_the_top_on_the_structures_mesh": -0.27, "parting_Si1–C3_Å": 1.98, "bonded": "Si to 2 Si and 1 Ti"}, "top": {"eV_against_the_top_on_the_structures_mesh": 0.0, "parting_Si1–C3_Å": 2.45, "bonded": "Si to 2 Si and 2 Ti; C to 1 Si"}, "after": {"eV_against_the_top_on_the_structures_mesh": -0.33, "parting_Si1–C3_Å": 3.48, "bonded": "Si to 3 Si and 2 Ti; C to 1 Si"}}, "at_the_top": {"bonds_to_the_slab_Å": {"Si1–Si(s)": [2.4, 2.56], "Si1–Ti(s)": [2.52, 2.95], "C9–Si(s)": [2.19]}, "own_bonds_Å": {"Si1–H2": 1.49, "C3–C5": 1.45, "C5–C7": 1.38, "C7–C9": 1.46, "C3–C11": 1.4, "C9–C11": 1.43}, "bader_charge_e": -0.4, "bader_charges_e": {"Si1": 0.59, "C3": -0.17, "C5": -0.06, "C7": -0.05, "C9": -0.3, "C11": -0.04}, "work_function_eV": {"clean": 4.68, "with_it": 4.3}, "d_band_centre_of_the_bonded_atoms_when_clean_eV": 1.08, "largest_move_of_a_slab_atom_Å": 0.43, "wavenumbers_cm-1": "176i 54 71 87 123 156 204 210 282 475 554 566 660 718 764 794 812 822 869 881 966 999 1040 1052 1101 1239 1321 1352 1392 1463 2131 3071 3096 3121 3135 3139", "structure_Å": "Si1 0.00 0.00 0.83; H2 -1.18 0.11 1.74; C3 1.32 0.42 2.86; H4 0.78 -0.43 3.30; C5 0.87 1.80 2.88; H6 -0.14 2.13 3.11; C7 1.93 2.60 2.53; H8 1.91 3.69 2.42; C9 3.08 1.75 2.26; H10 4.12 2.10 2.32; C11 2.68 0.41 2.54; H12 3.33 -0.46 2.48; Ti(s) -1.24 0.50 -1.80; Ti(s) 1.71 -0.26 -1.00; Si(s) 0.61 2.06 -0.57; Si(s) 0.28 -2.26 0.08; Si(s) 2.99 1.83 0.07"}}, "notes_on_the_results": {"doubts": ["(Cp)* moves an atom of the slab by 1.39 Å, so it doesn't simply lie on the face as that was cut."]}, "run_times": ["a search for a fragment's poses with the learned potential PET-MAD (84 atoms): 653 s on 16 vCPUs (AMD EPYC).", "a search for a step's saddles with the learned potential PET-MAD (84 atoms): 1,657 s on 16 vCPUs (AMD EPYC).", "rev-vdW-DF2 search for a saddle and its ends in our DFT code, with the learned potential PET-MAD choosing the steps, 2 runs (84 atoms): 272 to 1,100 s each on 16 vCPUs (AMD EPYC).", "rev-vdW-DF2 relaxation of a slab in our DFT code (72 atoms): 25 s on 16 vCPUs (AMD EPYC).", "rev-vdW-DF2 single point on a slab in our DFT code, with a search for lower electronic states, 3 runs (72 to 84 atoms): 14 to 272 s each on 16 vCPUs (AMD EPYC).", "r²SCAN+rVV10 single point on a slab in our DFT code, with a search for lower electronic states, 2 runs (72 to 84 atoms): 85 to 144 s each on 16 vCPUs (AMD EPYC).", "optB88-vdW single point on a slab in our DFT code, with a search for lower electronic states, 2 runs (72 to 84 atoms): 27 to 59 s each on 16 vCPUs (AMD EPYC).", "RPBE single point on a slab in our DFT code, with a search for lower electronic states, 2 runs (72 to 84 atoms): 19 to 27 s each on 16 vCPUs (AMD EPYC).", "searches for saddles and their ends with a learned potential, and not DFT (84 atoms): 33 s on one shared H100.", "rev-vdW-DF2 force constants of an adsorbate by finite differences in our DFT code, 2 runs (84 atoms): 520 to 613 s each on 16 vCPUs (AMD EPYC)."]}